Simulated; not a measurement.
{"formula": "Sr2MnMoN4", "space_group": "Pmmn", "property": "magnetocrystalline anisotropy and orbital moments", "method": {"name": "r²SCAN with spin–orbit coupling, in the projected form, by second variation", "program": "dft", "known_error": "On insulators with first-row d³ or high-spin d⁵ ions in our tests, it missed the measured anisotropy by up to 0.35 meV per magnetic atom. On eight of those in the DFT code, second variation missed by up to 0.13 meV, which was half of that crystal's measured value, and gave the wrong sign for one with a tiny anisotropy. r²SCAN has no unique form for spins that can tilt. On 60 random magnets with small cells, in the DFT code but with older PAW data and coarser k-meshes, the spin–orbit part in its multicollinear form, which we trust less, differed from the projected form's by a median of 21%, and had the other sign for 6. In the projected form, second variation came within 10% of self-consistent runs for 56 of the 58 of those that had both."}, "notes": ["These values belong to the calculated collinear order, which may well not be the real one, and another order would have others.", "The anisotropy is for 0 K, and includes the dipolar energy.", "The remaining notes are on the crystal's structure and ground state.", "r²SCAN can choose the wrong magnetic order, or give one to a crystal that really has none."], "caution": "Some of these results are doubtful; see the notes after them.", "values": {"anisotropy_constant_MJ_per_m3": 0.16, "anisotropy_energy_meV_per_magnetic_atom": 0.13, "easy_axis": "c", "hard_axis": "a", "direction_is_clear_of_the_known_error": false}, "structure": {"origin_choice": 2, "cell": {"a": 5.84, "b": 7.104, "c": 6.126}, "sites": [["Sr", "4e", 0.25, 0.0012, 0.2422], ["Mn", "2a", 0.25, 0.25, 0.7791], ["Mo", "2b", 0.25, 0.75, 0.8034], ["N", "4e", 0.25, 0.52, 0.6521], ["N", "4f", 0.5017, 0.25, 0.0083]], "relaxed_in": "r²SCAN", "starting_structure": "a calculated one from the Alexandria database"}, "ground_state": {"method": "r²SCAN", "program": "dft", "energy_above_hull_meV_per_atom": 20, "magnetic_order": "antiferromagnetic"}, "notes_on_the_results": {"notes": ["In the calculated order, spins are opposed in all of the Mn–Mn pairs at 5.34 Å and in all at 5.73 Å. The real crystal's pattern can be another.", "Spin–orbit coupling is added to the collinear state by second variation. In r²SCAN the spin moments within atomic spheres are Mn ±3.62 μB. Without spin–orbit coupling, and on a rough k-mesh, the gap is about 0.8 eV.", "The easiest direction comes out as c. Spins along b cost 0.125 meV per magnetic atom more, and along a, the hardest, 0.213. The barrier between the first two is K = 0.158 MJ/m³. In our tests on insulators semilocal functionals have missed by as much as this K, so which direction is easiest is in some doubt.", "In meV per magnetic atom, the energy along b less that along c is made of +0.107 from spin–orbit coupling in second variation and +0.018 from the dipolar fields between the atoms (without a sample's shape). Half the change in each element's spin–orbit energy is Sr +0.012, Mn +0.059, Mo +0.032, N +0.002. That splits what two elements cause together equally between them, and would add up to the first part if second order were exact.", "Orbital moments projected on orthogonalised (Löwdin) atomic orbitals are all under 0.002 μB.", "The dipolar part is summed over the spin density of the run without spin–orbit coupling. It leaves out each atom's field on itself, taking an atom to be all the points that lie nearest to it. With touching spheres as the atoms, it would be +0.033 meV per magnetic atom, in place of +0.018.", "In its projected form, r²SCAN sees the spin density only along the direction that is being tested, so a tilt of the spins away from that direction has no exchange field.", "The finest k-mesh has 512 points, with a smearing of 0.05 eV. The directions are compared by their free energies at that smearing. The PAW data and the cutoff, of 561 eV, are the defaults of the DFT code.", "The remaining notes are on the crystal's structure and ground state.", "In rougher runs, whose k-points may differ, another magnetic order lies only 2.6 meV per Mn above the one that is given, and has a gap in r²SCAN that is about 0.4 eV wider.", "Without a U, the gap in r²SCAN of a compound with moments on an open d shell can be several times too narrow."]}, "run_times": {"this_property": ["r²SCAN single point (16 atoms, 64 k-points, spin-polarised): 33 s on 4 vCPUs (Intel Xeon).", "NumPy and SciPy, dipolar sum over the spin density: 15 s on 4 vCPUs (Intel Xeon).", "r²SCAN single point with force-theorem magnetic anisotropy, continued from the converged state, 2 runs (16 atoms, 64 k-points, spin-polarised): 89 s and 4.7 min (512-point k-mesh for the non-self-consistent bands) on 4 vCPUs (Intel Xeon).", "Together these used 28 vCPU-minutes."]}}